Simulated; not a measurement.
{"formula": "K4(H2P2O7)2·H2O", "space_group": "C2/c", "property": "point defect", "of": {"defect": "F on O's site", "site": ["O", "4e", 0, 0.5009, 0.25]}, "method": {"name": "HSE06 supercell at one k-point, with the atoms held where r²SCAN left them after a search in PBEsol, and corrected for its size", "program": "VASP 6.6.1, with our DFT code for the band gap and the permittivities, and pydefect 0.10.1 for the correction"}, "notes": ["Only the nearest neighbours are listed, so longer bonds may be left out.", "The remaining notes are on the crystal's structure and ground state.", "The gap in r²SCAN is typically 20 to 30% too narrow, by our tests."], "caution": "Some of these results are doubtful; see the notes after them.", "values": {"host_band_gap_eV": 7.12, "stable_charges": [1, -1], "transition_levels": [{"charges": "+1/-1", "above_valence_band_eV": 4.6, "below_conduction_band_eV": 2.52}]}, "structure": {"cell": {"a": 18.031, "b": 6.925, "c": 14.262, "beta": 121.07}, "sites": [["K", "8f", 0.0164, 0.2233, 0.3961], ["K", "8f", 0.2232, 0.4079, 0.3711], ["H", "8f", 0.0494, 0.4122, 0.7868], ["H", "8f", 0.0911, 0.2983, 0.65], ["H", "8f", 0.1461, 0.2398, 0.9665], ["P", "8f", 0.1409, 0.0937, 0.7846], ["P", "8f", 0.1697, 0.4456, 0.0939], ["O", "4e", 0, 0.5009, 0.25], ["O", "8f", 0.0828, 0.1565, 0.6608], ["O", "8f", 0.1112, 0.4856, 0.1377], ["O", "8f", 0.1142, 0.1009, 0.3003], ["O", "8f", 0.148, 0.2394, 0.0389], ["O", "8f", 0.1444, 0.2548, 0.8581], ["O", "8f", 0.1751, 0.4044, 0.5224], ["O", "8f", 0.2354, 0.0826, 0.7962]], "relaxed_in": "r²SCAN", "starting_structure": "a calculated one from the Materials Project"}, "ground_state": {"method": "r²SCAN", "program": "our DFT code", "energy_above_hull_meV_per_atom": 14, "magnetic_order": "none"}, "notes_on_the_results": {"notes": ["Charges from +1 to −1 were calculated, in a supercell of 116 atoms whose images lie 9.7 Å apart. There, at one mean-value k-point, away from Γ, VASP relaxed 13 defect structures with PBEsol, and then, with r²SCAN, the best at each charge that the defect held. A relaxation stops, often at its first step in the second functional, once it is predicted to gain under 4 meV more in the first or 8 meV in the second, and that gain is counted. One that runs out of steps may have up to 50 meV left. The size correction (after Kumagai and Oba) uses a static permittivity of 5.0 to 5.6 by axis. Of three sites it is on the one that is lowest at a charge of +1, by 0.29 and 0.58 eV in PBEsol. Its other charges were started only there, and on another site its levels may differ. Of the eight sites that O has, only three were calculated.", "VASP then ran HSE06 on three of the defect's structures and on the perfect cell, with the atoms held. Those are the states that were stable in r²SCAN or might become so, and the hybrid hasn't tested any other charge. The valence-band top is the perfect cell's highest level, moved by r²SCAN's step from its k-point to the true top, and the gap of 7.1 eV is HSE06's by our DFT code.", "As the Fermi level rises through the gap, the defect's charge goes from +1 to −1. (+1/−1) lies 4.60 eV above the valence-band top and 2.52 eV below the conduction-band bottom. It takes more than one electron at once (negative U), and there the charge 0 lies 1.69 eV higher.", "Counting from the valence-band top, the study from r²SCAN's energies, in the same gap, has (+1/−1) at 4.44 eV.", "At a charge of +1, it has 2 H at 1.26 Å, where O had 2 H at 0.97 Å. At a charge of −1, it has 1 H at 1.82 Å and 2 K at 2.47 to 2.51 Å, where O had 2 H at 0.97 Å (of which 1 H is now 2.60 Å away), and lies 0.4 Å off the site, and one H atom has moved 1.7 Å away from the defect's site.", "At a charge of −1, HSE06 leaves a force of 0.8 eV/Å, net of any in the perfect cell, on an atom, so that state might gain up to some tenths of an eV by relaxing.", "HSE06 often makes so wide a gap too narrow, by a few tenths of an eV or, in the widest, by over 2 eV, so levels may lie further from one edge or both than is given, and one just inside the true gap may be missed."], "on_the_method": {"known_error": "Twenty donors' levels were 0.13 eV from measured ones on average, but the eight deeper than 0.1 eV were 0.3 off and the worst 1.2."}}, "run_times": {"this_property": ["Our DFT code, r²SCAN single point (58 atoms, 24 k-points): 20 s on 16 vCPUs (Intel Xeon).", "Our DFT code, HSE06 single point with band energies (58 atoms, 12 k-points, bands at 1 k-point): 8.8 min on 32 vCPUs (Intel Xeon).", "Our DFT code, r²SCAN single point with band energies (58 atoms, 30 k-points, bands at 4 k-points): 28 s on 16 vCPUs (Intel Xeon).", "Our DFT code, r²SCAN DFPT Γ-point phonons, permittivity and Born charges with their ground state (58 atoms, 24 k-points, further k-points of its own for the field's response): 7.4 min on 16 vCPUs (Intel Xeon).", "pydefect, finite-size charge corrections, 14 runs: 2 to 3 s each on 4 vCPUs, summing to 32 s.", "Its runs, timed or not, include those on the perfect crystal, and the semilocal search for the defect's structures."]}}